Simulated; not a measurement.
{"formula": "Lu5GaS9", "space_group": "P-1", "property": "point defect", "of": {"defect": "Er on Lu's site", "site": ["Lu", "2i", 0.2486, 0.4896, 0.0101]}, "method": {"name": "HSE06 supercell at one k-point, with the atoms held where r²SCAN left them after a search in PBEsol, and corrected for its size, with the 4f electrons of Er held in the core, as many as Er³⁺ has", "program": "VASP 6.6.1, with our DFT code for the band gap and the permittivities, and pydefect 0.10.1 for the correction", "known_error": "This sort of defect wasn't checked systematically, but donors' levels deeper than 0.1 eV were 0.3 eV from measured ones on average, and anion vacancies' 0.5 eV; any level at which the 4f shell of Er gains or loses an electron is missing, and so is any charge that needs one; it binds localised holes less deeply than our study in r²SCAN, by up to 2 eV in the widest gaps."}, "notes": ["The 4f electrons of Er are held in the core, so any band edge, level or trapping that they would bring is left out.", "An electron that might trap itself beside it wasn't sought. Only the nearest neighbours are listed, so longer bonds may be left out.", "The remaining notes are on the crystal's structure and ground state.", "The gap in r²SCAN is typically 20 to 30% too narrow, by our tests."], "caution": "Some of these results are doubtful; see the notes after them.", "values": {"host_band_gap_eV": 2.76, "stable_charges": [0], "transition_levels": []}, "structure": {"cell": {"a": 7.745, "b": 10.045, "c": 10.147, "alpha": 106.29, "beta": 100.27, "gamma": 101.86}, "sites": [["Lu", "2i", 0.0358, 0.1891, 0.4565], ["Lu", "2i", 0.1375, 0.8537, 0.2227], ["Lu", "2i", 0.2486, 0.4896, 0.0101], ["Lu", "2i", 0.3097, 0.8218, 0.8782], ["Lu", "2i", 0.361, 0.1575, 0.7668], ["Ga", "2i", 0.3772, 0.5978, 0.4747], ["S", "2i", 0.0484, 0.6678, 0.9572], ["S", "2i", 0.0869, 0.9819, 0.8147], ["S", "2i", 0.1396, 0.3217, 0.7359], ["S", "2i", 0.1884, 0.6634, 0.6097], ["S", "2i", 0.2324, 0.0038, 0.4942], ["S", "2i", 0.3258, 0.3508, 0.3996], ["S", "2i", 0.3493, 0.6766, 0.2794], ["S", "2i", 0.418, 0.9923, 0.1545], ["S", "2i", 0.4801, 0.3338, 0.0393]], "relaxed_in": "r²SCAN", "starting_structure": "a measured one from the Crystallography Open Database"}, "ground_state": {"method": "r²SCAN", "program": "our DFT code", "energy_above_hull_meV_per_atom": 0, "magnetic_order": "none"}, "notes_on_the_results": {"notes": ["Charges from +2 to −2 were calculated, in a supercell of 60 atoms whose images lie 11.4 Å apart. There, at one mean-value k-point, away from Γ, VASP relaxed 18 defect structures with PBEsol, and then, with r²SCAN, the best at each charge that the defect held. A relaxation stops, often at its first step in the second functional, once it is predicted to gain under 4 meV more in the first or 8 meV in the second, and that gain is counted. One that runs out of steps may have up to 50 meV left. The size correction (after Kumagai and Oba) uses a static permittivity of 12.2 to 13.5 by axis. Of three sites it is on the one that is lowest at a charge of 0, by 0.01 and 0.04 eV in PBEsol. Its other charges were started only there, and on another site its levels may differ. Of the five sites that Lu has, only three were calculated.", "VASP then ran HSE06 on three of the defect's structures and on the perfect cell, with the atoms held. Those are the states that were stable in r²SCAN or might become so, and the hybrid hasn't tested any other charge. The valence-band top is the perfect cell's highest level, moved by r²SCAN's step from its k-point to the true top, and the gap of 2.8 eV is HSE06's by our DFT code.", "The defect is neutral at every Fermi level, with no level found in the gap. No positive state was found to be stable in the gap (though the crossing (+1/0) lies only 0.06 eV inside the valence band). No negative state was found to be stable in the gap (though the crossing (0/−1) lies only 0.30 eV inside the conduction band).", "Counting from the valence-band top, the study from r²SCAN's energies, in the same gap, has (+1/0) at 0.10 eV. That study's energy at a charge of +1 isn't plain r²SCAN's, whose self-interaction tends to spread a carrier. The trapped hole's energy is taken from its orbital, as calculated in the same structure without that carrier.", "At a charge of 0, it has 6 S at 2.65 to 2.73 Å, where Lu had 6 S at 2.64 to 2.71 Å.", "HSE06 often makes so wide a gap too narrow, by a few tenths of an eV or, in the widest, by over 2 eV, so levels may lie further from one edge or both than is given, and one just inside the true gap may be missed."]}, "run_times": {"this_property": ["Our DFT code, r²SCAN single point (30 atoms, 12 k-points): 46 s on 4 vCPUs (Intel Xeon).", "Our DFT code, HSE06 single point (30 atoms, 12 k-points): 3.4 min on 32 vCPUs (Intel Xeon).", "Our DFT code, r²SCAN single point with band energies (30 atoms, 36 k-points, bands at 4 k-points): 12 s on 16 vCPUs (AMD EPYC).", "Our DFT code, r²SCAN DFPT Γ-point phonons, permittivity and Born charges with their ground state (30 atoms, 36 k-points, further k-points of its own for the field's response): 5.4 min on 16 vCPUs (AMD EPYC).", "pydefect, finite-size charge corrections, 25 runs: 2 to 6 s each on 4 vCPUs, summing to 74 s.", "Its runs, timed or not, include those on the perfect crystal, and the semilocal search for the defect's structures."]}}